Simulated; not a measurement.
{"formula": "CaSiN2", "space_group": "Pbca", "property": "relaxed structure and ground state", "method": {"name": "vdW-DF2", "program": "VASP 6.6.1", "in_general": "The crystal is relaxed with density functional theory in VASP, a plane-wave PAW code, using vdW-DF2, a nonlocal van der Waals functional, with spin. DFT starts from a learned potential's guess (PET-MAD or PET-OMat) where that lies near the starting structure, and from the starting structure too where the guess goes far. A few collinear magnetic orders are tried wherever a moment survives, and the relaxation keeps the starting symmetry unless such an order lowers it. All this is at 0 K, for perfectly ordered crystals, without zero-point energy, spin–orbit coupling or a Hubbard U. VASP gives the energies, forces and stresses, and our own optimiser moves the atoms and the cell, with the stress corrected for the finite cutoff."}, "values": {"volume_Å3_per_atom": 12.7, "density_g_per_cm3": 3.14, "formation_energy_eV_per_atom": -1.256, "band_gap_eV": 3.37, "least_direct_gap_eV": 3.39, "magnetic_order": "none"}, "structure": {"cell": {"a": 5.224, "b": 10.392, "c": 14.973}, "sites": [["Ca", "8c", 0.159, 0.2281, 0.1885], ["Ca", "8c", 0.2385, 0.5035, 0.5649], ["Si", "8c", 0.186, 0.2294, 0.4376], ["Si", "8c", 0.2212, 0.5178, 0.8122], ["N", "8c", 0.0995, 0.521, 0.216], ["N", "8c", 0.147, 0.7281, 0.0369], ["N", "8c", 0.2036, 0.5712, 0.4097], ["N", "8c", 0.2354, 0.1812, 0.8385]], "relaxed_in": "vdW-DF2", "starting_structure": "a measured one from the Crystallography Open Database", "before_relaxation": {"space_group": "Pbca", "cell": {"a": 5.123, "b": 10.207, "c": 14.823}, "sites": [["Ca", "8c", 0.1538, 0.2259, 0.1876], ["Ca", "8c", 0.2414, 0.5097, 0.565], ["Si", "8c", 0.1828, 0.23, 0.4372], ["Si", "8c", 0.2265, 0.5166, 0.8121], ["N", "8c", 0.0949, 0.5226, 0.2155], ["N", "8c", 0.1495, 0.7239, 0.0354], ["N", "8c", 0.1972, 0.5732, 0.409], ["N", "8c", 0.2238, 0.1798, 0.8382]]}}, "measured": ["Measured at 150 K: a = 5.123 Å, b = 10.207 Å and c = 14.823 Å (Gál et al., Inorganic Chemistry, 2004; COD 4311197). The relaxed volume is 4.9% larger. In the measured cell, the relaxed fractional coordinates put every atom within 0.07 Å of its measured place."], "notes_on_the_results": {"notes": ["Relaxed CaSiN₂: space group Pbca, 64 atoms in the primitive cell, 12.70 Å³ per atom, 3.14 g/cm³", "Neighbours: Ca1 has 8 N (4 at 2.44 to 2.53 and 4 at 2.90 to 3.18 Å), 3 Ca (1 at 3.06 and 2 at 3.20 Å) and 2 Si at 3.11 and 3.17 Å [2 more N at 3.76 Å]. Ca2 has 6 N (4 at 2.43 to 2.52 and 2 at 2.86 to 3.04 Å) and 2 Si at 3.05 and 3.13 Å [2 more N at 3.41 to 3.51 Å]. Si1 and Si2 have 4 N at 1.76 to 1.79 Å [SiN₄ tetrahedron, angles 104 to 120°]. N1 and N3 have 2 Si at 1.76 to 1.79 Å (127 to 130° apart) and 4 Ca (2 at 2.43 to 2.53 and 2 at 2.90 to 3.09 Å). N2 and N4 have 2 Si at 1.76 to 1.78 Å (131 to 136° apart) and 3 Ca (2 at 2.44 to 2.52 and 1 at 2.86 to 3.18 Å). The shortest Si–Si distance is 3.19 Å.", "Formation energy: −1.256 eV per atom, from fcc Ca (space group Fm-3m), Si (space group Fd-3m) and N₂ molecules.", "Magnetism: no moments survive from a start with parallel spins.", "Band gap (vdW-DF2): 3.37 eV, indirect, from a point near k = (0.22, 0, 0) to Γ. At their nearest, the two edges' k-points lie 0.27 Å⁻¹ apart. The least direct gap is 3.39 eV, at Γ. Here k is in the reciprocal axes of the conventional cell."]}, "run_times": {"this_calculation": ["The learned potential PET-MAD, first guess at the structure, which DFT may not use (64 atoms): 13 s on 4 vCPUs (Intel Xeon).", "VASP, vdW-DF2 single point, 2 runs (64 atoms): 11 min (30 k-points) and 16 min (6 k-points, spin-polarised, light settings) on 32 vCPUs (AMD EPYC).", "The learned potential PET-OMat, finite-difference Hessian to precondition DFT's relaxation (64 atoms): 18 s on 4 vCPUs (AMD EPYC).", "VASP, vdW-DF2 relaxation (64 atoms, 6 k-points, 5 steps): 20 min on 32 vCPUs (Intel Xeon).", "VASP, vdW-DF2 single point with band energies (64 atoms, 16 k-points, bands at 55 k-points): 26 min on 32 vCPUs (AMD EPYC).", "Together these used 39 vCPU-hours."]}}